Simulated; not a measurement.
{"series": "Ions by the loss of Me from GeMeFₙ, in the gas", "what_changes": "the number of F ligands, n", "about": "These values are gathered from the members' own records, and the series may have further members that aren't given here. A pair of members is compared in the methods that have both. The methods disagree on it if two put it in opposite orders, each by more than any stated margin, and it's otherwise too close to tell if one is within that margin. Signs are counted likewise. A percentage is null where the mean size is within the margin. Agreement between methods doesn't show that they're right.", "quantities": [{"quantity": "the threshold at 0 K of dissociative attachment, with the electron on what is lost, in eV", "methods_and_checks": ["A threshold is the least energy that an electron has to bring for the parts at rest, with no barrier or resonance calculated, and a negative one means that the step gives out energy. Single points in PySCF, in a triple-zeta basis with diffuse functions (quadruple zeta for CCSD(T)), on ωB97X-D3(BJ) structures, with a shared spin–orbit shift and, unless the value is vertical, zero-point energy. A member may never have been made. Each ion has the lowest form that any start reached. Other isomers weren't searched for, and may lie lower. Thresholds of attachment aren't checked against measurements."], "members": [{"member": "e⁻ + GeMe → Ge + CH3⁻", "note": "One determinant may give only part of the spin–orbit lowering of the free Ge, so thresholds that produce it may be too high.", "ωB97M-V": 2.56, "PBE0-D3(BJ)": 2.67, "r²SCAN-D4": 2.63, "B2GP-PLYP-D3(BJ)": 2.61, "CCSD(T)": 2.51}, {"member": "e⁻ + GeMeF → GeF + CH3⁻", "ωB97M-V": 2.73, "PBE0-D3(BJ)": 2.8, "r²SCAN-D4": 2.74, "B2GP-PLYP-D3(BJ)": 2.78, "CCSD(T)": 2.73}, {"member": "e⁻ + GeMeF2 → GeF2 + CH3⁻", "ωB97M-V": 0.89, "PBE0-D3(BJ)": 1.15, "r²SCAN-D4": 1.15, "B2GP-PLYP-D3(BJ)": 1.03, "CCSD(T)": 0.93}, {"member": "e⁻ + GeMeF3 → GeF3 + CH3⁻", "ωB97M-V": 3.6, "PBE0-D3(BJ)": 3.65, "r²SCAN-D4": 3.52, "B2GP-PLYP-D3(BJ)": 3.71, "CCSD(T)": 3.72}], "agreement": {"margin": 0.05, "all methods": {"on_each_member's_sign": {"agree": 4, "disagree": 0}, "on_each_pair's_order": {"agree": 6, "disagree": 0}}, "PBE0-D3(BJ) against ωB97M-V": {"on_each_member's_sign": {"agree": 4, "disagree": 0}, "on_each_pair's_order": {"agree": 6, "disagree": 0}, "mean_difference": 0.122, "mean_absolute_difference_as_percent_of_the_mean_size": 5.0, "mean_absolute_difference_in_changes_between_members_as_percent_of_their_mean_size": 8.1}, "r²SCAN-D4 against ωB97M-V": {"on_each_member's_sign": {"agree": 4, "disagree": 0}, "on_each_pair's_order": {"agree": 6, "disagree": 0}, "mean_difference": 0.065, "mean_absolute_difference_as_percent_of_the_mean_size": 4.3, "mean_absolute_difference_in_changes_between_members_as_percent_of_their_mean_size": 13.0}, "B2GP-PLYP-D3(BJ) against ωB97M-V": {"on_each_member's_sign": {"agree": 4, "disagree": 0}, "on_each_pair's_order": {"agree": 6, "disagree": 0}, "mean_difference": 0.0875, "mean_absolute_difference_as_percent_of_the_mean_size": 3.6, "mean_absolute_difference_in_changes_between_members_as_percent_of_their_mean_size": 4.0}, "CCSD(T) against ωB97M-V": {"on_each_member's_sign": {"agree": 4, "disagree": 0}, "on_each_pair's_order": {"agree": 6, "disagree": 0}, "mean_difference": 0.0275, "mean_absolute_difference_as_percent_of_the_mean_size": 2.1, "mean_absolute_difference_in_changes_between_members_as_percent_of_their_mean_size": 6.6}}}, {"quantity": "the threshold at 0 K of dissociative ionisation, in eV", "methods_and_checks": ["A threshold is the least energy that an electron has to bring for the parts at rest, with no barrier or resonance calculated, and a negative one means that the step gives out energy. Single points in PySCF, in a triple-zeta basis with diffuse functions (quadruple zeta for CCSD(T)), on ωB97X-D3(BJ) structures, with a shared spin–orbit shift and, unless the value is vertical, zero-point energy. A member may never have been made. Each ion has the lowest form that any start reached. Other isomers weren't searched for, and may lie lower. The check that follows covers only the members that are marked as within it. On 16 measured thresholds of dissociative ionisation (of halomethanes, three hydrides and three carbonyls), ωB97M-V is off by a mean of 0.25 eV (2.1%), which passes the limit of 3% that was set beforehand, as do its trends."], "members": [{"member": "e⁻ + GeMe → Ge⁺ + CH3 + 2 e⁻", "ωB97M-V": 10.27, "PBE0-D3(BJ)": 10.42, "r²SCAN-D4": 10.45, "B2GP-PLYP-D3(BJ)": 10.28, "CCSD(T)": 10.35}, {"member": "e⁻ + GeMeF → GeF⁺ + CH3 + 2 e⁻", "ωB97M-V": 10.21, "PBE0-D3(BJ)": 10.29, "r²SCAN-D4": 10.24, "B2GP-PLYP-D3(BJ)": 10.21, "CCSD(T)": 10.28}, {"member": "e⁻ + GeMeF2 → GeF2⁺ + CH3 + 2 e⁻", "ωB97M-V": 12.48, "PBE0-D3(BJ)": 12.5, "r²SCAN-D4": 12.39, "B2GP-PLYP-D3(BJ)": 12.49, "CCSD(T)": 12.57}, {"member": "e⁻ + GeMeF3 → GeF3⁺ + CH3 + 2 e⁻", "ωB97M-V": 13.77, "PBE0-D3(BJ)": 13.73, "r²SCAN-D4": 13.59, "B2GP-PLYP-D3(BJ)": 13.74, "CCSD(T)": 13.79}], "agreement": {"margin": 0.05, "all methods": {"on_each_member's_sign": {"agree": 4, "disagree": 0}, "on_each_pair's_order": {"agree": 6, "disagree": 0}}, "PBE0-D3(BJ) against ωB97M-V": {"on_each_member's_sign": {"agree": 4, "disagree": 0}, "on_each_pair's_order": {"agree": 6, "disagree": 0}, "mean_difference": 0.0525, "mean_absolute_difference_as_percent_of_the_mean_size": 0.6, "mean_absolute_difference_in_changes_between_members_as_percent_of_their_mean_size": 4.9}, "r²SCAN-D4 against ωB97M-V": {"on_each_member's_sign": {"agree": 4, "disagree": 0}, "on_each_pair's_order": {"agree": 6, "disagree": 0}, "mean_difference": -0.015, "mean_absolute_difference_as_percent_of_the_mean_size": 1.0, "mean_absolute_difference_in_changes_between_members_as_percent_of_their_mean_size": 9.3}, "B2GP-PLYP-D3(BJ) against ωB97M-V": {"on_each_member's_sign": {"agree": 4, "disagree": 0}, "on_each_pair's_order": {"agree": 6, "disagree": 0}, "mean_difference": -0.0025, "mean_absolute_difference_as_percent_of_the_mean_size": 0.1, "mean_absolute_difference_in_changes_between_members_as_percent_of_their_mean_size": 1.0}, "CCSD(T) against ωB97M-V": {"on_each_member's_sign": {"agree": 4, "disagree": 0}, "on_each_pair's_order": {"agree": 6, "disagree": 0}, "mean_difference": 0.065, "mean_absolute_difference_as_percent_of_the_mean_size": 0.6, "mean_absolute_difference_in_changes_between_members_as_percent_of_their_mean_size": 1.7}}}, {"quantity": "the threshold at 0 K of dissociative attachment, with the electron on what remains, in eV", "methods_and_checks": ["A threshold is the least energy that an electron has to bring for the parts at rest, with no barrier or resonance calculated, and a negative one means that the step gives out energy. Single points in PySCF, in a triple-zeta basis with diffuse functions (quadruple zeta for CCSD(T)), on ωB97X-D3(BJ) structures, with a shared spin–orbit shift and, unless the value is vertical, zero-point energy. A member may never have been made. Each ion has the lowest form that any start reached. Other isomers weren't searched for, and may lie lower. Thresholds of attachment aren't checked against measurements."], "members": [{"member": "e⁻ + GeMe → Ge⁻ + CH3", "ωB97M-V": 1.45, "PBE0-D3(BJ)": 1.28, "r²SCAN-D4": 1.06, "B2GP-PLYP-D3(BJ)": 1.4, "CCSD(T)": 1.28}, {"member": "e⁻ + GeMeF → GeF⁻ + CH3", "ωB97M-V": 1.88, "PBE0-D3(BJ)": 1.69, "r²SCAN-D4": 1.48, "B2GP-PLYP-D3(BJ)": 1.81, "CCSD(T)": 1.82}, {"member": "e⁻ + GeMeF2 → GeF2⁻ + CH3", "ωB97M-V": 0.24, "PBE0-D3(BJ)": 0.26, "r²SCAN-D4": 0.16, "B2GP-PLYP-D3(BJ)": 0.26, "CCSD(T)": 0.27}, {"member": "e⁻ + GeMeF3 → GeF3⁻ + CH3", "ωB97M-V": -0.16, "PBE0-D3(BJ)": -0.08, "r²SCAN-D4": -0.22, "B2GP-PLYP-D3(BJ)": -0.08, "CCSD(T)": 0.0}], "agreement": {"margin": 0.05, "all methods": {"on_each_member's_sign": {"agree": 3, "disagree": 0, "too_close_to_tell": 1}, "on_each_pair's_order": {"agree": 6, "disagree": 0}}, "PBE0-D3(BJ) against ωB97M-V": {"on_each_member's_sign": {"agree": 4, "disagree": 0}, "on_each_pair's_order": {"agree": 6, "disagree": 0}, "mean_difference": -0.065, "mean_absolute_difference_as_percent_of_the_mean_size": 12.3, "mean_absolute_difference_in_changes_between_members_as_percent_of_their_mean_size": 13.6}, "r²SCAN-D4 against ωB97M-V": {"on_each_member's_sign": {"agree": 4, "disagree": 0}, "on_each_pair's_order": {"agree": 6, "disagree": 0}, "mean_difference": -0.232, "mean_absolute_difference_as_percent_of_the_mean_size": 24.9, "mean_absolute_difference_in_changes_between_members_as_percent_of_their_mean_size": 18.1}, "B2GP-PLYP-D3(BJ) against ωB97M-V": {"on_each_member's_sign": {"agree": 4, "disagree": 0}, "on_each_pair's_order": {"agree": 6, "disagree": 0}, "mean_difference": -0.005, "mean_absolute_difference_as_percent_of_the_mean_size": 5.9, "mean_absolute_difference_in_changes_between_members_as_percent_of_their_mean_size": 7.1}, "CCSD(T) against ωB97M-V": {"on_each_member's_sign": {"agree": 3, "disagree": 0, "too_close_to_tell": 1}, "on_each_pair's_order": {"agree": 6, "disagree": 0}, "mean_difference": -0.01, "mean_absolute_difference_as_percent_of_the_mean_size": 11.3, "mean_absolute_difference_in_changes_between_members_as_percent_of_their_mean_size": 14.7}}}]}